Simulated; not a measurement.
{"formula": "Mg2In2Se5", "space_group": "P-3m1", "property": "point defect", "of": {"defect": "Sn on In's site"}, "method": {"name": "HSE06 supercell at one k-point, with the atoms held where r²SCAN+rVV10 left them after a search in PBEsol, and corrected for its size", "program": "VASP 6.6.1, with our DFT code for the band gap and the permittivities, and pydefect 0.10.1 for the correction"}, "notes": ["Charges from +1 to −1 were calculated, in a supercell of 63 atoms whose images lie 10.6 Å apart. There, at one mean-value k-point, away from Γ, VASP relaxed eleven defect structures with PBEsol, and then, with r²SCAN+rVV10, the best at each charge that the defect held. A relaxation stops, often at its first step in the second functional, once it is predicted to gain under 4 meV more in the first or 8 meV in the second, and that gain is counted. One that runs out of steps may have up to 50 meV left. The size correction (after Kumagai and Oba) uses a static permittivity of 9.0 to 13.5 by axis.", "Only the nearest neighbours are listed, so longer bonds may be left out."], "caution": "Some of these results are doubtful; see the notes after them.", "values": {"host_band_gap_eV": 1.45, "stable_charges": null, "transition_levels": [{"charges": "+1/-1", "above_valence_band_eV": null, "below_conduction_band_eV": null}]}, "structure": {"cell": {"a": 4.021, "c": 16.431}, "sites": [["Mg", "2d", "1/3", "2/3", 0.0957], ["In", "2d", "1/3", "2/3", 0.6714], ["Se", "1a", 0, 0, 0], ["Se", "2d", "1/3", "2/3", 0.404], ["Se", "2d", "1/3", "2/3", 0.8233]], "relaxed_in": "r²SCAN+rVV10", "starting_structure": "a calculated one, made by putting other elements into a structure from the Materials Project or the Crystallography Open Database and relaxing it with the learned potential PET-OMat"}, "ground_state": {"method": "r²SCAN+rVV10", "program": "our DFT code", "energy_above_hull_meV_per_atom": 11, "magnetic_order": "none"}, "notes_on_the_results": {"notes": ["VASP then ran HSE06 on four of the defect's structures and on the perfect cell, with the atoms held. Those are the states that were stable in r²SCAN or might become so, and the hybrid hasn't tested any other charge. The valence-band top is the perfect cell's highest level, moved by r²SCAN's step from its k-point to the true top, and the gap of 1.4 eV is HSE06's by our DFT code.", "As the Fermi level rises through the gap, the defect's charge seems to go from +1 to −1. (+1/−1) isn't settled: at a charge of 0, the study in r²SCAN, with self-interaction taken out, traps its electron, and the hybrid binds it less than that study does, and by under 0.6 eV if at all, on a structure from that study. Whatever that state's energy, the charges +1 and −1 cross 1.35 eV above the valence-band top and 0.10 eV below the conduction-band bottom, so the donor level is at least that deep. The charge of −1 may not be stable at all, since the state at a charge of 0 may lie lower.", "Counting from the valence-band top, the study from r²SCAN+rVV10's energies, in the same gap, has (+1/0) at 1.05 eV. That study's energy at a charge of 0 isn't plain r²SCAN's, whose self-interaction tends to spread a carrier. The trapped electron's energy is taken from its orbital, as calculated in the same structure without that carrier. Not all of that study's levels are settled.", "At a charge of +1, it has 4 Se at 2.47 to 2.60 Å, where In had 4 Se at 2.50 to 2.63 Å. At a charge of −1, it has 4 Se at 2.64 to 2.98 Å, where In had 4 Se at 2.50 to 2.63 Å, and lies 0.8 Å off the site.", "With self-interaction taken out, the study in r²SCAN traps an electron 0.40 eV from the conduction-band bottom, at a charge of 0. Methods can differ by half an eV or more on such a carrier, even on one structure.", "These further numbers aren't settled. A state at a charge of 0 isn't counted, since a carrier is bound less than in r²SCAN with its self-interaction taken out. If it is counted, then by HSE06's own states, at +1, 0 and −1, the metastable (+1/0) lies 0.09 eV below the conduction-band bottom.", "No starting structure put a second electron into the first one's distortion, so a state with two may lie lower than any here, which would deepen its level or add one.", "The remaining notes are on the crystal's structure and ground state.", "At its size, the gap in r²SCAN+rVV10 is typically 20 to 40% too narrow, by our tests, and can be under half the real one."], "on_the_method": {"known_error": "Twenty donors' levels were 0.13 eV from measured ones on average, but the eight deeper than 0.1 eV were 0.3 off and the worst 1.2."}}, "run_times": {"this_property": ["Our DFT code, r²SCAN single point, 2 runs (9 atoms): 5 s (72 k-points) and 7 s (225 k-points) on 4 vCPUs.", "Our DFT code, r²SCAN single point with band energies, 2 runs (9 atoms, 72 k-points): 6 s (bands at 4 k-points) and 10 s (bands at 59 k-points) on 4 vCPUs.", "Our DFT code, HSE06 single point (9 atoms, 98 k-points): 62 s on 16 vCPUs (Intel Xeon).", "Our DFT code, r²SCAN single point with band energies (9 atoms, 98 k-points, bands at 4 k-points): 7 s on 4 vCPUs (Intel Xeon 6975P-C).", "Our DFT code, r²SCAN DFPT Γ-point phonons, permittivity and Born charges with their ground state (9 atoms, 144 k-points, 288-point k-mesh for the density and further k-points of its own for the field's response): 3.3 min on 4 vCPUs (AMD EPYC 9R45).", "pydefect, finite-size charge corrections, 18 runs: 2 to 3 s each on 4 vCPUs, summing to 38 s.", "Its runs, timed or not, include those on the perfect crystal, and the semilocal search for the defect's structures."]}}